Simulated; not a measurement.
{"material": "amorphous Ti₆₁La₃₉ oxide", "nominal_atomic_percent": {"La": 13.9, "O": 64.35, "Ti": 21.75}, "how_its_cells_were_made": "The learned potential PET-MAD-S 1.6 cooled 6 melts of about 101 atoms (starting temperature 3500 to 3900 K) at 77 to 230 K/ps, with its pressure corrected to DFT's, to 45% of their starting temperature, and then to 300 K in a few ps. VASP, in r²SCAN+rVV10 without spin, then relaxed each glass's atoms and volume at 0 K. Springs kept the hot anions from pairing. So fast a quench leaves more disorder than a real glass has, and the composition may really crystallise or unmix.", "cell": "Number 1 of 6. One cell's values scatter about the glass's.", "atoms_in_the_cell": {"La": 14, "O": 65, "Ti": 22}, "structure": {"method": "A learned potential's quench, last relaxed in r²SCAN+rVV10 by our DFT code.", "cubic_cell_side_angstrom": 10.961, "positions_angstrom": {"La": [[8.22, 7.48, 0.73], [10.78, 0.59, 6.11], [4.24, 0.41, 5.48], [5.61, 4.11, 4.64], [2.12, 5.42, 4.17], [6.96, 5.85, 8.72], [4.25, 6.36, 0.63], [10.84, 10.4, 10.64], [3.47, 10.44, 0.68], [0.99, 4.2, 0.22], [8.44, 6.77, 4.49], [5.07, 2.71, 8.97], [10.73, 5.16, 7.41], [9.72, 3.69, 4.02]], "O": [[6.93, 8.25, 5.83], [3.48, 3.9, 0.15], [7.67, 2.49, 5.08], [1.91, 7.76, 3.3], [3.36, 3.57, 5.19], [1.23, 1.44, 7.71], [6.15, 3.97, 6.97], [9.03, 0.59, 9.32], [10.72, 5.86, 3.5], [8.39, 9.96, 7.36], [6.07, 6.34, 4.57], [10.73, 1.86, 10.86], [9.51, 2.36, 7.39], [3.67, 1.85, 7.24], [1.3, 8.36, 0.49], [9.88, 3.7, 1.65], [6.71, 1.26, 7.52], [2.37, 6.13, 9.85], [7.76, 3.48, 8.83], [8.79, 0.18, 4.42], [6.52, 10.91, 2.2], [3.35, 1.22, 9.84], [9.14, 8.77, 9.9], [4.06, 10.24, 7.71], [6.21, 6.97, 10.61], [0.6, 10.23, 3.8], [1.44, 0.34, 1.37], [8.07, 5.25, 10.92], [8.88, 6.96, 7.6], [3.81, 6.12, 5.99], [0.34, 7.59, 8.63], [8.3, 2.36, 0.16], [8.69, 4.68, 6.09], [2.36, 2.75, 2.44], [7.27, 8.28, 2.87], [0.65, 3.78, 5.59], [10.46, 6.28, 0.62], [0.89, 6.84, 6.02], [7.85, 5.0, 2.85], [2.82, 7.75, 7.92], [6.1, 3.41, 1.02], [4.65, 1.45, 1.24], [5.32, 7.36, 7.61], [6.35, 0.93, 10.21], [9.98, 8.3, 2.36], [6.36, 10.53, 4.75], [1.82, 9.99, 9.34], [10.87, 9.53, 7.22], [2.18, 9.54, 5.84], [1.85, 5.73, 1.76], [7.92, 2.1, 2.46], [5.42, 1.86, 3.93], [10.48, 3.99, 9.36], [4.33, 4.76, 2.67], [10.78, 1.77, 3.14], [9.36, 8.85, 4.9], [6.33, 9.51, 9.09], [9.52, 10.87, 1.65], [4.71, 8.66, 1.82], [4.68, 5.11, 8.95], [4.42, 8.75, 4.55], [1.88, 1.37, 5.07], [3.16, 10.76, 3.25], [3.79, 8.44, 10.19], [2.26, 4.45, 7.63]], "Ti": [[4.05, 3.22, 1.66], [7.82, 3.13, 6.86], [7.1, 1.14, 3.86], [1.89, 7.89, 9.8], [2.2, 2.87, 6.32], [1.31, 8.27, 6.94], [7.34, 0.1, 8.74], [9.7, 1.82, 1.42], [5.83, 9.3, 3.03], [9.56, 8.49, 8.18], [5.15, 7.41, 5.64], [6.5, 1.5, 0.98], [0.41, 6.92, 1.96], [1.6, 1.17, 3.01], [7.9, 9.73, 5.62], [9.33, 2.55, 9.35], [7.93, 4.08, 1.25], [9.87, 9.89, 3.25], [3.39, 5.84, 7.94], [2.65, 0.48, 8.42], [2.36, 9.26, 4.04], [4.75, 8.8, 8.62]]}}, "density": {"method": "The volume that VASP's r²SCAN+rVV10 gave after the learned potential's quench.", "known_error": "It was 4% from the measured density (root mean square) in 45 oxide glasses and dense films.", "g_per_cm3": 5.09}, "thermal_conductivity": {"method": "Calculated by the harmonic theory of Allen and Feldman, in r²SCAN+rVV10 without spin, by our plane-wave PAW DFT code. That relaxed the cell's atoms again at its volume, to 0.003 eV/Å, and found its force constants by perturbation theory, at 500 eV and Γ. They were interpolated to 4×4×4 wavevectors, with the long-ranged forces of the Born charges. A mode's diffusivity sums its couplings to the others by the heat flux, and we gave that sum's delta function a Gaussian's standard deviation of 1.1 meV, which is four spacings of the lower half of the modes. The modes have Bose–Einstein statistics, and the structure is frozen at every temperature. Anharmonicity, the long free paths of sound waves, any electrons' heat and a film's interfaces are left out.", "known_error": "It usually reads low, and it failed its check on films. For about 55 bulk oxide glasses at room temperature, it gave a median 0.8 of the measured value, and 0.65 to 1.1 for eight in ten. About a quarter of those were measured as diffusivities, which we multiplied by our own heat capacities. For 19 oxide and nitride films the median was 0.8 too, but that range was 0.5 to 1.6, and it predicted the changes between one laboratory's films no better than assuming none. In–Zn and In–Ga–Zn oxides read 0.45 to 0.75, and no oxide of Hf or Zr could be checked. Other temperatures are nearly unchecked, and the cold values can be much lower still, as Si₃N₄'s was at 100 K.", "at_300_k_w_per_m_k": 0.86, "along_x_y_and_z_at_300_k_w_per_m_k": [0.873, 0.856, 0.853], "by_temperature_w_per_m_k": {"100 K": 0.408, "150 K": 0.58, "200 K": 0.706, "250 K": 0.796, "300 K": 0.86, "400 K": 0.941, "500 K": 0.986, "600 K": 1.01}}, "dielectric_response": {"method": "Perturbation theory in r²SCAN+rVV10 by our DFT code, on a shifted 2×2×2 mesh, with the ions' part from the harmonic modes at Γ. One soft mode can dominate that part in a cell.", "known_error": "These weren't themselves checked against measurements. In 356 oxide cells both constants were a median 2% above those of a method in VASP, whose static constant erred by about 25% against measured oxides. That one was 1.6 to 1.8 times too high for five of nine films with much La or Zr, and only 0.4 to 0.6 of the four highest measured constants, those of Nb₂O₅, SrTa₂O₆, LaLuO₃ and a bismuth borate.", "electronic_dielectric_constant": 4.81, "static_dielectric_constant": 28.1, "mean_born_charges_e": {"La": 4.4, "O": -2.55, "Ti": 4.72}}, "notes_on_the_results": {"remarks": ["1 of the 6 melts showed Bragg peaks at first, and ended amorphous only when cooled again, faster."]}, "run_times": ["r²SCAN+rVV10 relaxation, perturbation theory with a field and Allen–Feldman sums in our DFT code (101 atoms): 766 s on 16 vCPUs (AMD EPYC)."]}